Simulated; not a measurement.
{"title": "On α-AlF₃(01-12) at its fivefold site, AlCl(CH₃)₂ hands one Cl to one Al atom that has 2 already, and leaves with one of the surface's halogen atoms", "sort": "barrier of a ligand exchange", "process": "A model of a step in thermal atomic layer etching. Materials and reagents are varied systematically, so this pair needn't be a known or workable etch.", "equation": "F* + AlCl(CH₃)₂ → Cl* + AlF(CH₃)₂", "notation": "A star marks what is bound to the surface. Each gas is the one written molecule, though some would condense or form dimers, as those of Al and Ga do strongly.", "surface": "α-AlF₃(01-12) at its fivefold site. The reacting atom is one of the top Al atoms, chosen for its low coordination. Before any exchange it has 5 F as neighbours, of which no F is terminal. Only paths that hand the ligand to that atom were searched. It already carries 2 Cl in place of as many of the surface's F, in the lowest form that a search with the potential and DFT's relaxations found. That state may be metastable, since the learned potential met a form 0.21 eV below its own lowest, in which a ligand was no longer bonded to the reacting atom, and which DFT didn't calculate.", "series": [{"series": "On fluorides and fluorinated surfaces, AlCl(CH₃)₂ hands one Cl to a metal atom that has 2 already, and leaves with one of the surface's halogen atoms", "what_changes": "the surface", "here": "α-AlF₃(01-12) at its fivefold site"}, {"series": "On surfaces of AlF₃, AlCl(CH₃)₂ hands one Cl to a metal atom that has 2 already, and leaves with one of the surface's halogen atoms", "what_changes": "the face or the site", "here": "α-AlF₃(01-12) at its fivefold site"}, {"series": "On α-AlF₃(01-12) at its fivefold site, a reagent hands one Cl to one Al atom that has 2 already, and leaves with one of the surface's halogen atoms", "what_changes": "the reagent", "here": "AlCl(CH₃)₂"}, {"series": "On α-AlF₃(01-12) at its fivefold site, AlCl(CH₃)₂ hands one Cl after another to one Al atom", "what_changes": "the number that the atom has already", "here": 2}], "method": {"slab": "The slab was cut from the crystal, at r²SCAN+rVV10's lattice, as a stoichiometric and nonpolar one whose ending the learned potential PET-MAD chose. Both its sides were relaxed in r²SCAN+rVV10 before its lowest atoms were held. For this record DFT relaxed all but the 56 held atoms of the slab's 192 (Al₄₈Cl₂F₁₄₂), in a periodic cell of 13.87 by 13.87 Å at 88° (1.92 nm²) that is 27.5 Å high.", "dft": "Plane-wave PAW DFT, with a cutoff of 570 eV (around which the plane waves fade out), the Γ point alone, Gaussian smearing of 0.02 eV and a dipole correction. Each gas is one molecule in a box, at the same cutoff. Structures were converged on r²SCAN+rVV10's own forces, to 0.03 eV/Å unless a doubt says otherwise, by our optimiser, in which a learned potential only chooses the next point. Each energy is then a single point with a search for lower electronic states, magnetic ones included. The values in HSE06-D3(BJ), rev-vdW-DF2, RPBE and ωB97M-V are such single points on r²SCAN+rVV10's structures, and not those methods' own minima or saddles. RPBE has no dispersion term, so can put a state that dispersion binds, as it does a large adsorbed molecule, far too high.", "search": "Paths were searched with the potential PET-MAD (PET-MAD-S 1.6, learned from r²SCAN without spin), with D3(BJ) added. From 16 choices of reacting atoms it relaxed 298 poses with the bonds half made, tried to climb from 54 of them to saddles, and drove the bonds from 52 other starts, and found 6 paths, repeats included. The choices were of these sorts: Al goes to a terminal F that isn't bonded to that Al atom; Al goes to a bridging F of the same Al atom; Al goes to a bridging F that isn't bonded to that Al atom. 5 of the lowest paths were then tried in DFT. The record gives one that runs downhill from the gas if there is one, and otherwise the lowest, preferring those without side reactions. Each saddle has a negative curvature in DFT, and was followed down on both sides. A lower path, or another reaction altogether, may exist. Any barrier between the gas and the path's start wasn't searched for in DFT. Where a path's products lie above its saddle, it was ranked mostly by their energy in the potential.", "zero_point_terms": "They are harmonic, from the vibrations of 20 atoms at and around the reacting bonds, with all the others held.", "warnings": "The optimiser's points go through the program's interface for dynamics, which can warn of a trajectory's energy whenever the search jumps to an unrelated structure. A real change of electronic state at a given structure shows against its single point, and is then listed as a doubt."}, "known_errors": ["This sort missed our check against the temperatures at which chlorosilanes begin to exchange Cl for F on fluoride powders, which tests only an order. Over 14 cases, the path's highest point over the free reagent in r²SCAN+rVV10 put 16 of 22 like pairs (73%) in the measured order, where the mark was 75% and chance gives 50%. No other reagent or sort of surface was tested. Si(CH₃)₄, which doesn't react, lay above SiCl₄ on 5 of the 5 fluorides that have both values, where the mark was 5 of 6. No single step's measured barrier was found.", "A search with twice the effort and another seed led DFT to a highest saddle or a product over 0.1 eV lower in 8 of 28 repeated cases (by up to 1.19 eV), and to another sort of outcome in 3. On bare oxides alone, it found a lower one in 4 of 7. A finer k-mesh changed 14 cases' energies by 0.003 eV on average (0.4% of their mean size), and by at most 0.01.", "Molecules and crystals passed our check of the changes between like cases, against measured or tabulated enthalpies, which include the vibrations that these energies lack. r²SCAN+rVV10's mean errors, with their shares of the enthalpies' mean size, were 0.17 eV (5%) for 19 sublimations of halides, 0.10 eV (9%) for 13 gaseous dimers and adducts, 0.31 eV (33%) for 9 gas reactions that each exchange two to four F for Cl (half of it from InF₃ alone) and 0.33 eV (35%) for 4 reactions that form gaseous acetylacetonates. In the first two groups its values mostly lie above the enthalpies. On r²SCAN+rVV10's structures the four shares were 4, 8, 50 and 52% in HSE06-D3(BJ); 11, 10, 39 and 46% in rev-vdW-DF2; 43, 42, 41 and 53% in RPBE; 4, 5, 35 and 24% in ωB97M-V.", "Energies are electronic ones, extrapolated to no smearing, with no zero-point, thermal or entropy terms and no spin–orbit coupling. They hold for this slab and coverage, and the slab's size wasn't varied for this case.", "No deeper bound state was searched for in this case."], "doubts": ["Some of these results are doubtful; see the notes after them."], "reacting_bonds": {"site_and_mechanism": "Al goes to a bridging F that isn't bonded to that Al atom", "bonds_to_form": ["Cl194–Al16", "Al193–F169"], "bonds_to_break": ["Al193–Cl194"]}, "outcome": "Three saddles were found on the path. The step's largest rise is from the adsorbed complex to the products apart.", "values": [{"quantity": "barrier, with further reactions", "definition": "The energy of saddle 3 less that of the adsorbed complex. It's the path's largest rise from a minimum to a later saddle. The path itself starts 0.97 eV above the latter, and no barrier between those two was calculated. It isn't that of the equation as written, since other bonds have changed too (in saddle 3, Al16–Cl192 parted).", "eV": {"r²SCAN+rVV10": 1.82, "HSE06-D3(BJ)": 2.0, "rev-vdW-DF2": 1.88, "RPBE": 2.58, "ωB97M-V": 1.8}, "agreement": "The slab's 4 methods with dispersion span 0.20 eV, or 11% of r²SCAN+rVV10's value.", "zero_point_term_to_add_eV": {"r²SCAN+rVV10": -0.01}}, {"quantity": "saddle's energy from the gas, with further reactions", "definition": "The energy of saddle 3 less that of the reactants apart. It's negative where the saddle lies below the gas's level. It isn't that of the equation as written, since other bonds have changed too (in saddle 3, Al16–Cl192 parted).", "eV": {"r²SCAN+rVV10": -0.43, "HSE06-D3(BJ)": -0.16, "rev-vdW-DF2": -0.04, "RPBE": 1.63, "ωB97M-V": -0.39}, "agreement": "The slab's 4 methods with dispersion agree on the sign, and span 0.39 eV, or 91% of r²SCAN+rVV10's value. RPBE, without dispersion, has the opposite sign to r²SCAN+rVV10.", "zero_point_term_to_add_eV": {"r²SCAN+rVV10": 0.05}}, {"quantity": "reverse barrier, with further reactions", "definition": "The energy of saddle 3 less that of the path's end. It's the largest such rise on the way back from the path's end. It isn't that of the equation as written, since other bonds have changed too (in saddle 3, Al16–Cl192 parted; in the path's end, Al16–Cl192 parted).", "eV": {"r²SCAN+rVV10": 0.63, "HSE06-D3(BJ)": 0.61, "rev-vdW-DF2": 0.58, "RPBE": 0.58, "ωB97M-V": 0.6}, "agreement": "The slab's 4 methods with dispersion span 0.05 eV, or 8% of r²SCAN+rVV10's value.", "zero_point_term_to_add_eV": {"r²SCAN+rVV10": -0.02}}, {"quantity": "largest rise, with further reactions", "definition": "Each method's own largest rise from one state to a later one, between the reactants and the products, among the states that it calculated. In r²SCAN+rVV10 it's from the adsorbed complex to the products apart. It isn't that of the equation as written, since other bonds have changed too (in the surface after the step, Al16–Cl192 parted).", "eV": {"r²SCAN+rVV10": 2.83, "HSE06-D3(BJ)": 2.77, "rev-vdW-DF2": 2.45, "RPBE": 2.58, "ωB97M-V": 2.73}, "agreement": "The slab's 4 methods with dispersion span 0.38 eV, or 13% of r²SCAN+rVV10's value.", "zero_point_term_to_add_eV": {"r²SCAN+rVV10": -0.08}}, {"quantity": "adsorption energy", "definition": "The energy of the adsorbed complex less that of the reactants apart. It's negative where the gas binds. That state is a chemically bound adduct, with Al193–F180 formed. Only places near the reacting sites were searched.", "eV": {"r²SCAN+rVV10": -2.25, "HSE06-D3(BJ)": -2.16, "rev-vdW-DF2": -1.92, "RPBE": -0.95, "ωB97M-V": -2.19}, "agreement": "The slab's 4 methods with dispersion agree on the sign, and span 0.33 eV, or 15% of r²SCAN+rVV10's value. RPBE, without dispersion, has the same sign as r²SCAN+rVV10.", "zero_point_term_to_add_eV": {"r²SCAN+rVV10": 0.06}}, {"quantity": "reaction energy, with further reactions", "definition": "The energy of the products apart less that of the reactants apart. It's negative where the step releases energy. The surface after was relaxed from this path's end, and may not be in its lowest form. It isn't that of the equation as written, since other bonds have changed too (in the surface after the step, Al16–Cl192 parted).", "eV": {"r²SCAN+rVV10": 0.58, "HSE06-D3(BJ)": 0.6, "rev-vdW-DF2": 0.53, "RPBE": 0.82, "ωB97M-V": 0.54}, "agreement": "The slab's 4 methods with dispersion agree on the sign, and span 0.07 eV, or 12% of r²SCAN+rVV10's value. RPBE, without dispersion, has the same sign as r²SCAN+rVV10.", "zero_point_term_to_add_eV": {"r²SCAN+rVV10": -0.03}}, {"quantity": "reaction energy before anything leaves, with further reactions", "definition": "The energy of the path's end less that of the reactants apart. It isn't that of the equation as written, since other bonds have changed too (in the path's end, Al16–Cl192 parted).", "eV": {"r²SCAN+rVV10": -1.05, "HSE06-D3(BJ)": -0.77, "rev-vdW-DF2": -0.62, "RPBE": 1.05, "ωB97M-V": -0.99}, "agreement": "The slab's 4 methods with dispersion agree on the sign, and span 0.43 eV, or 41% of r²SCAN+rVV10's value. RPBE, without dispersion, has the opposite sign to r²SCAN+rVV10.", "zero_point_term_to_add_eV": {"r²SCAN+rVV10": 0.07}}, {"quantity": "desorption energy of what leaves, with further reactions", "definition": "The energy of the products apart less that of the path's end. It includes the surface's relaxation afterwards, and no barrier to it was searched for. It isn't that of the equation as written, since other bonds have changed too (in the surface after the step, Al16–Cl192 parted; in the path's end, Al16–Cl192 parted).", "eV": {"r²SCAN+rVV10": 1.63, "HSE06-D3(BJ)": 1.38, "rev-vdW-DF2": 1.15, "RPBE": -0.23, "ωB97M-V": 1.52}, "agreement": "The slab's 4 methods with dispersion agree on the sign, and span 0.48 eV, or 29% of r²SCAN+rVV10's value. RPBE, without dispersion, has the opposite sign to r²SCAN+rVV10.", "zero_point_term_to_add_eV": {"r²SCAN+rVV10": -0.09}}], "notes": ["Once the gas had left, the ligand moved to another atom, from Al16 to Al45 and Al47.", "Where two minima follow each other on the path, the saddle between them wasn't located. They can differ in conformation or in bonding.", "The potential also found a route to the products apart with no saddle, whose top it puts at +0.0 eV, so the gas may be able to leave without crossing this one.", "No rate is given, since the barrier or the vibrations that were calculated don't support one."], "states": {"about": "All of these are r²SCAN+rVV10's, unless a key names another method. An atom's number is its place in the cell, and a bonded neighbour is any atom within about 1.3 times the sum of the covalent radii, which at a saddle can be a mere contact. Energies count from the surface before the step, with any arriving gas far away. An imaginary wavenumber is from DFT's curvature along a direction that the optimiser's model gave, so its size is a lower limit. A slab's gap and edges are those of the whole thin slab at its k-points, surface states and underside included, so they aren't the material's own. Where a molecule has no bound empty level, its LUMO is a state of its box. The dipole is the whole cell's, and is positive where its positive end is on top. A bond is called parted once it's over a fifth longer than at first, so its atoms can still be bonded neighbours.", "in_order": [{"state": "the surface before the step", "is": "a minimum", "bonded_neighbours_Å": {"Al16": "F101 1.77, F100 1.80, F103 1.80, F102 1.82, Cl191 2.24, Cl192 2.58", "F169": "Al47 1.76, Al45 1.81"}, "bader_charges_e": {"Al16": 2.61, "F169": -0.9}, "gap_eV": {"r²SCAN+rVV10": 6.1, "HSE06-D3(BJ)": 7.08}, "band_edges_from_the_vacuum_eV": {"r²SCAN+rVV10": {"highest_filled": -9.32, "lowest_empty": -3.22}, "HSE06-D3(BJ)": {"highest_filled": -10.05, "lowest_empty": -2.97}}, "dipole_e_Å": 0.25}, {"state": "the arriving gas", "is": "a molecule of AlC₂H₆Cl", "lengths_Å": {"Al193–Cl194": 2.11}, "bonded_neighbours_Å": {"Al193": "C199 1.94, C195 1.94, Cl194 2.11", "Cl194": "Al193 2.11"}, "bader_charges_e": {"Al193": 2.36, "Cl194": -0.85}, "homo_lumo_gap_eV": {"r²SCAN+rVV10": 5.82, "HSE06-D3(BJ)": 6.49}}, {"state": "the adsorbed complex", "is": "a minimum off the path, the lowest that was found with the gas whole, which may lie at another site", "energy_eV": -2.25, "lengths_Å": {"Al193–Cl194": 2.3, "Al193–F180": 1.83, "Cl194–Al47": 2.32}, "bonded_neighbours_Å": {"Al47": "F65 1.76, F169 1.79, F175 1.79, F145 1.81, F146 1.82, Cl194 2.32", "F180": "Al35 1.77, Al193 1.83", "Al193": "F180 1.83, C195 1.93, C199 1.94, Cl194 2.30", "Cl194": "Al193 2.30, Al47 2.32"}, "bader_charges_e": {"Al47": 2.64, "F180": -0.91, "Al193": 2.43, "Cl194": -0.83, "sum over the atoms from the gas": 0.1}, "gap_eV": {"r²SCAN+rVV10": 4.39, "HSE06-D3(BJ)": 5.27}, "dipole_e_Å": 0.65, "other_bonds_since_the_reactants": "Al47–Cl194 and F180–Al193 formed"}, {"state": "the path's start", "is": "a minimum", "energy_eV": -1.28, "lengths_Å": {"Cl194–Al16": 5.69, "Al193–F169": 3.62, "Al193–Cl194": 2.1}, "other_bonds_since_the_reactants": "Al34–F179, Al47–C195 and Cl192–Al193 formed, and Al16–Cl192 parted"}, {"state": "saddle 1", "is": "a saddle", "energy_eV": -1.07, "lengths_Å": {"Cl194–Al16": 3.87, "Al193–F169": 3.36, "Al193–Cl194": 2.14}, "angles_deg": {"Al193–Cl194–Al16": 111, "Cl194–Al193–F169": 88}, "imaginary_wavenumber_per_cm": 42, "bonded_neighbours_Å": {"Al16": "F102 1.75, F103 1.76, F101 1.76, F100 1.77, Cl191 2.29", "F169": "Al45 1.77, Al47 1.80", "Al193": "C199 1.93, C195 2.04, Cl194 2.14, Cl192 2.40", "Cl194": "Al193 2.14"}, "bader_charges_e": {"Al16": 2.63, "F169": -0.9, "Al193": 2.4, "Cl194": -0.84}, "gap_eV": {"r²SCAN+rVV10": 4.29, "HSE06-D3(BJ)": 5.13}, "dipole_e_Å": 0.52, "other_bonds_since_the_reactants": "Al34–F179, Al47–C195 and Cl192–Al193 formed, and Al16–Cl192 parted"}, {"state": "intermediate 1", "is": "a minimum", "energy_eV": -1.49, "lengths_Å": {"Cl194–Al16": 2.37, "Al193–F169": 3.22, "Al193–Cl194": 2.29}, "other_bonds_since_the_reactants": "Al34–F179 and Cl192–Al193 formed, and Al16–Cl192 parted"}, {"state": "intermediate 2", "is": "a minimum", "energy_eV": -1.49, "lengths_Å": {"Cl194–Al16": 2.37, "Al193–F169": 3.24, "Al193–Cl194": 2.28}, "other_bonds_since_the_reactants": "Al34–F179 and Cl192–Al193 formed, and Al16–Cl192 parted"}, {"state": "saddle 2", "is": "a saddle", "energy_eV": -0.91, "lengths_Å": {"Cl194–Al16": 2.52, "Al193–F169": 1.91, "Al193–Cl194": 2.23}, "angles_deg": {"Al193–Cl194–Al16": 118, "Cl194–Al193–F169": 92}, "imaginary_wavenumber_per_cm": 44, "bonded_neighbours_Å": {"Al16": "F101 1.77, F103 1.77, F100 1.80, F102 1.82, Cl191 2.38, Cl194 2.52", "F169": "Al45 1.86, Al193 1.91, Al47 2.07", "Al193": "F169 1.91, C199 1.93, C195 2.06, Cl194 2.23, Cl192 2.83", "Cl194": "Al193 2.23, Al16 2.52"}, "bader_charges_e": {"Al16": 2.62, "F169": -0.94, "Al193": 2.43, "Cl194": -0.82}, "gap_eV": {"r²SCAN+rVV10": 5.36, "HSE06-D3(BJ)": 6.23}, "dipole_e_Å": 0.94, "other_bonds_since_the_reactants": "Al34–F179, Al47–C195 and Cl192–Al193 formed, and Al16–Cl192 parted"}, {"state": "intermediate 3", "is": "a minimum", "energy_eV": -1.04, "lengths_Å": {"Cl194–Al16": 2.58, "Al193–F169": 1.82, "Al193–Cl194": 2.22}, "other_bonds_since_the_reactants": "Al34–F179, Al44–Cl192 and Al47–C195 formed, and Al16–Cl192 and Al47–F169 parted"}, {"state": "saddle 3", "is": "a saddle", "energy_eV": -0.43, "lengths_Å": {"Cl194–Al16": 2.32, "Al193–F169": 1.78, "Al193–Cl194": 2.91}, "angles_deg": {"Al193–Cl194–Al16": 120, "Cl194–Al193–F169": 71}, "imaginary_wavenumber_per_cm": 194, "bonded_neighbours_Å": {"Al16": "F101 1.77, F103 1.79, F100 1.84, F102 1.88, Cl194 2.32, Cl191 2.47", "F169": "Al193 1.78, Al45 1.88, Al47 2.33", "Al193": "F169 1.78, C199 1.91, C195 1.94", "Cl194": "Al16 2.32"}, "bader_charges_e": {"Al16": 2.62, "F169": -0.94, "Al193": 2.43, "Cl194": -0.81}, "gap_eV": {"r²SCAN+rVV10": 5.6, "HSE06-D3(BJ)": 6.51}, "dipole_e_Å": 1.28, "other_bonds_since_the_reactants": "Al34–F179, Al44–Cl192 and Al47–C195 formed, and Al16–Cl192 and Al47–F169 parted"}, {"state": "the path's end", "is": "a minimum", "energy_eV": -1.05, "lengths_Å": {"Cl194–Al16": 2.18, "Al193–F169": 1.85, "Al193–Cl194": 3.99}, "bonded_neighbours_Å": {"Al16": "F101 1.77, F103 1.80, F100 1.85, F102 1.90, Cl194 2.18, Cl191 2.53", "F169": "Al193 1.85, Al45 1.87, Al47 2.36", "Al193": "F180 1.81, F169 1.85, C199 1.91, C195 1.98", "Cl194": "Al16 2.18"}, "bader_charges_e": {"Al16": 2.61, "F169": -0.93, "Al193": 2.49, "Cl194": -0.81}, "gap_eV": {"r²SCAN+rVV10": 4.96, "HSE06-D3(BJ)": 5.85}, "dipole_e_Å": 1.13, "other_bonds_since_the_reactants": "Al34–F179, Al44–Cl192, Al47–C195 and F180–Al193 formed, and Al16–Cl192 and Al47–F169 parted"}, {"state": "the surface after the step", "is": "a minimum", "lengths_Å": {"Cl194–Al16": 3.9}, "bonded_neighbours_Å": {"Al16": "F102 1.74, F101 1.75, F103 1.76, F100 1.78, Cl191 2.29", "Cl194": "Al47 2.26, Al45 2.36"}, "bader_charges_e": {"Al16": 2.63, "Cl194": -0.79}, "gap_eV": {"r²SCAN+rVV10": 6.15, "HSE06-D3(BJ)": 7.08}, "band_edges_from_the_vacuum_eV": {"r²SCAN+rVV10": {"highest_filled": -9.19, "lowest_empty": -3.04}, "HSE06-D3(BJ)": {"highest_filled": -9.9, "lowest_empty": -2.82}}, "dipole_e_Å": 0.54, "other_bonds_since_the_reactants": "Al34–F179, Al44–Cl192, Al45–Cl194 and Al47–Cl194 formed, and Al16–Cl192 parted"}, {"state": "the leaving gas", "is": "a molecule of AlC₂H₆F", "lengths_Å": {"Al193–F169": 1.66}, "bonded_neighbours_Å": {"F169": "Al193 1.66", "Al193": "F169 1.66, C195 1.94, C199 1.94"}, "bader_charges_e": {"F169": -0.89, "Al193": 2.41}, "homo_lumo_gap_eV": {"r²SCAN+rVV10": 6.15, "HSE06-D3(BJ)": 6.69}}]}, "structures": {"about": "Positions in Å of the reacting groups and the atoms that hold them, with the vacuum along +z. The minima and saddles are r²SCAN+rVV10's. The slab is periodic in its plane, so two bonded atoms may be printed a cell apart.", "the path's start": "Al16 10.96 3.91 14.63; Al45 14.55 3.84 14.91; Al47 14.35 0.35 14.78; F100 12.71 4.16 14.68; F101 10.79 5.59 15.09; F102 10.52 4.19 12.97; F103 11.18 2.18 14.41; F169 14.10 2.15 14.87; F180 17.56 0.93 16.42; Cl191 9.13 3.53 15.95; Cl192 14.27 3.91 17.19; Al193 14.66 1.89 18.44; Cl194 12.88 1.73 19.53; C195 14.62 0.49 16.82; H196 13.61 0.92 16.91; H197 15.51 1.11 16.70; H198 14.76 -0.44 17.36; C199 16.37 2.15 19.29; H200 16.72 1.23 19.76; H201 17.14 2.45 18.57; H202 16.30 2.91 20.07", "saddle 1": "Al16 10.98 3.89 14.69; Al45 14.58 3.87 14.90; Al47 14.31 0.39 14.76; F100 12.74 4.16 14.73; F101 10.81 5.59 15.12; F102 10.56 4.16 13.01; F103 11.18 2.16 14.47; F169 14.10 2.17 14.96; F180 17.55 0.95 16.42; Cl191 9.11 3.53 15.96; Cl192 14.62 4.17 17.13; Al193 14.04 2.17 18.33; Cl194 11.94 2.59 18.21; C195 14.51 0.63 17.07; H196 13.51 0.63 16.65; H197 15.38 1.08 16.58; H198 14.75 -0.31 17.55; C199 14.98 2.35 20.00; H200 14.74 1.52 20.68; H201 16.06 2.34 19.86; H202 14.71 3.27 20.52", "saddle 2": "Al16 11.11 3.82 14.79; Al45 14.65 4.08 14.71; Al47 14.30 0.34 14.81; F100 12.83 4.15 14.39; F101 10.91 5.53 15.18; F102 10.58 4.12 13.08; F103 11.14 2.10 14.39; F169 14.25 2.35 15.29; F180 17.55 0.93 16.47; Cl191 9.04 3.54 15.93; Cl192 14.59 4.92 16.74; Al193 13.99 2.18 17.18; Cl194 11.94 3.05 17.04; C195 14.41 0.18 16.91; H196 14.32 -0.88 16.62; H197 15.37 0.23 17.44; H198 13.61 0.10 17.68; C199 14.88 2.53 18.85; H200 14.73 1.70 19.54; H201 15.96 2.62 18.68; H202 14.54 3.45 19.32", "saddle 3": "Al16 11.24 3.82 14.88; Al45 14.72 4.18 14.60; Al47 14.27 0.20 14.67; F100 12.94 4.22 14.31; F101 10.91 5.53 15.17; F102 10.66 4.10 13.11; F103 11.17 2.10 14.41; F169 14.45 2.45 15.26; F180 17.12 1.09 16.37; Cl191 9.05 3.53 15.97; Cl192 14.78 5.69 16.39; Al193 14.83 1.95 16.93; Cl194 12.23 3.26 16.90; C195 14.40 0.06 16.87; H196 14.21 -0.97 16.53; H197 15.25 -0.13 17.54; H198 13.49 0.20 17.47; C199 15.54 2.96 18.38; H200 15.94 2.27 19.13; H201 16.36 3.60 18.05; H202 14.79 3.60 18.85", "the path's end": "Al16 11.20 3.87 14.91; Al45 14.68 4.15 14.68; Al47 14.29 0.21 14.70; F100 12.92 4.21 14.33; F101 10.79 5.58 15.07; F102 10.64 4.10 13.10; F103 11.14 2.13 14.43; F169 14.49 2.45 15.42; F180 17.21 1.13 16.32; Cl191 8.94 3.57 16.01; Cl192 14.79 5.69 16.43; Al193 15.57 1.77 16.76; Cl194 11.99 3.52 16.91; C195 14.56 0.07 16.83; H196 14.19 -0.94 16.60; H197 15.36 -0.25 17.52; H198 13.73 0.48 17.43; C199 15.72 2.89 18.30; H200 16.05 2.30 19.16; H201 16.45 3.69 18.16; H202 14.77 3.35 18.55"}, "notes_on_the_results": {"doubts": ["The path's start lies 0.97 eV above the adsorbed complex. No path up to it was converged, so a higher saddle may lie there.", "By the path's start, Al16–Cl192 parted too. The equation doesn't show that, and the energies include it.", "By saddle 1, Al34–F179 formed too. The equation doesn't show that, and the energies include it.", "At the path's start F179 has already moved 1.2 Å, and bonded to a new metal atom. That move's saddle wasn't sought, and may be the higher one.", "By saddle 3, Al16–Cl192 parted too. The equation doesn't show that, so the barrier may be partly another reaction's.", "DFT also converged a saddle 0.73 eV lower, on a proposed path that it didn't follow. That may belong to only a part of the step or lead to a poorer product, or the barrier may be that much lower.", "In the adsorbed complex, from which the barrier counts, the gas is bonded to Al47 and F180 and not to the reacting site. In r²SCAN+rVV10 0.97 eV of that value is its move from there to the path's start."]}, "run_times": ["search for low forms with the learned potential PET-MAD and D3(BJ), 3 runs (192 atoms): 2,365 to 3,221 s each on 16 vCPUs (AMD EPYC).", "r²SCAN+rVV10 relaxation, with the learned potential PET-MAD choosing the steps, 11 runs (192 to 202 atoms): 56 to 339 s each on 16 vCPUs (AMD EPYC, Intel Xeon).", "r²SCAN+rVV10 single point, with a search for lower electronic states, 19 runs (192 to 202 atoms): 85 to 672 s each on 16 vCPUs (AMD EPYC, Intel Xeon, Intel Xeon 6975P-C).", "search for a molecule's low forms with the learned potential OrbMol-v2, 2 runs (10 atoms): 18 to 21 s each on 8 vCPUs (AMD EPYC).", "search for the step's paths with the learned potential PET-MAD and D3(BJ) (202 atoms): 16,959 s on 16 vCPUs (Intel Xeon).", "r²SCAN+rVV10 relaxation of a molecule in the DFT code, with the learned potential PET-MAD choosing the steps, 3 runs (10 atoms): 19 to 25 s each on 8 vCPUs (AMD EPYC).", "r²SCAN+rVV10 single point of a molecule in the DFT code, with a search for lower electronic states, 5 runs (10 atoms): 26 to 54 s each on 8 vCPUs (AMD EPYC).", "r²SCAN+rVV10 search for saddles and their ends in the DFT code, with the learned potential PET-MAD choosing the steps, 3 runs (202 atoms): 6,147 to 11,655 s each on 16 vCPUs (Intel Xeon).", "rev-vdW-DF2 single point of a molecule in the DFT code, with a search for lower electronic states, 4 runs (10 atoms): 18 to 37 s each on 8 vCPUs (AMD EPYC).", "RPBE single point of a molecule in the DFT code, with a search for lower electronic states, 4 runs (10 atoms): 11 to 21 s each on 8 vCPUs (AMD EPYC).", "HSE06-D3(BJ) single point of a molecule in the DFT code, with a search for lower electronic states, 4 runs (10 atoms): 29 to 37 s each on 8 vCPUs (AMD EPYC).", "ωB97M-V single point of a molecule in the DFT code, with a search for lower electronic states, 2 runs (10 atoms): 50 to 94 s each on 8 vCPUs (AMD EPYC).", "rev-vdW-DF2 single point, with a search for lower electronic states, 4 runs (192 atoms): 57 to 179 s each on 16 vCPUs (AMD EPYC, Intel Xeon).", "RPBE single point, with a search for lower electronic states, 4 runs (192 atoms): 40 to 184 s each on 16 vCPUs (AMD EPYC, Intel Xeon).", "HSE06-D3(BJ) single point, with a search for lower electronic states (192 atoms): 19 s on one H100.", "ωB97M-V single point, with a search for lower electronic states (192 atoms): 41 s on one H100.", "rev-vdW-DF2 single points on 6 structures in the DFT code, with a search for lower electronic states (202 atoms): 838 s on 16 vCPUs (Intel Xeon).", "RPBE single points on 6 structures in the DFT code, with a search for lower electronic states (202 atoms): 695 s on 16 vCPUs (Intel Xeon).", "HSE06-D3(BJ) single points on 6 structures in the DFT code, with a search for lower electronic states (202 atoms): 126 s on one H100.", "ωB97M-V single points on 6 structures in the DFT code, with a search for lower electronic states (202 atoms): 297 s on one H100.", "r²SCAN+rVV10 force constants by finite differences in the DFT code, 7 runs (192 to 202 atoms): 1,215 to 2,889 s each on 16 vCPUs (AMD EPYC, Intel Xeon).", "r²SCAN+rVV10 force constants by finite differences in the DFT code, 2 runs (10 atoms): 241 to 582 s each on 8 vCPUs (AMD EPYC, Intel Xeon).", "HSE06-D3(BJ) single point, with a search for lower electronic states, 3 runs (192 atoms): 16 to 23 s each on one H200.", "ωB97M-V single point, with a search for lower electronic states, 3 runs (192 atoms): 45 s each on one H200.", "r²SCAN+rVV10 relaxation of a molecule in the DFT code, with the learned potential OrbMol-v2 choosing the steps, 2 runs (10 atoms): 19 to 28 s each on 16 vCPUs (AMD EPYC).", "a run of the DFT code that needed more memory, 2 runs (10 atoms): 33 to 49 s each on 8 vCPUs (AMD EPYC).", "ωB97M-V single point of a molecule in the DFT code, with a search for lower electronic states, 2 runs (10 atoms): 17 to 19 s each on one H200."]}